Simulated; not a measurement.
{"formula": "ScMg2Ag", "space_group": "F-43m", "property": "Bader charges", "method": {"name": "r²SCAN, with Bader's analysis of the density", "program": "our DFT code", "known_error": "In our tests on over 100 crystals, our DFT code's and VASP's mean charges of an element differed by 0.01 e in the median, and by about 0.3 e at most, in perchlorates, where our DFT code's match a calculation with all the electrons."}, "notes": ["Sites are numbered by element in the order of the structure's list, and are given only where an element's atoms differ by 0.05 e or more.", "A Bader charge is not an oxidation state: in a salt it's usually smaller, and in an alloy it also counts how the atoms share the space.", "Our own script averages the atoms' charges, and gives any maximum of the density on a bond between two like atoms of a non-metal or metalloid to those atoms.", "Electrons between the atoms, as in an electride, count as an atom's unless the density has a maximum there."], "structure": {"cell": {"a": 6.847}, "sites": [["Sc", "4a", 0, 0, 0], ["Mg", "4b", 0.5, 0.5, 0.5], ["Mg", "4c", 0.25, 0.25, 0.25], ["Ag", "4d", 0.75, 0.75, 0.75]], "relaxed_in": "r²SCAN", "starting_structure": "a calculated one from the Open Quantum Materials Database"}, "values": {"mean_charges_e": {"Sc": 1.28, "Mg": 0.94, "Ag": -3.15}, "charges_of_unlike_sites_e": {"Mg1": 1.45, "Mg2": 0.42}, "mean_basin_volumes_Å3": {"Sc": 14.3, "Mg": 11.5, "Ag": 42.9}}, "ground_state": {"method": "r²SCAN", "program": "our DFT code", "energy_above_hull_meV_per_atom": 8, "magnetic_order": "none"}, "run_times": {"this_property": ["Our DFT code, r²SCAN single point with Bader charges (4 atoms, 14×14×14 k-mesh): 10 s on 4 vCPUs (AMD EPYC)."]}}